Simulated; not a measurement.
{"formula": "Ba3MgIr2O9", "space_group": "P6_3/mmc", "property": "relaxed structure and formation energy", "method": {"name": "r²SCAN", "program": "Our DFT code, and our DFT code for spin–orbit coupling, in r²SCAN's locally collinear form", "known_error": "On oxides and halides in our tests, it missed measured formation enthalpies by 0.07 eV per atom and volumes by 1% on average. Its competing phases and elements may have used any of our builds. Put on one zero, their energies agreed within 0.13 meV per atom in nine of ten, but about one magnetic run in fifty ended in another state."}, "notes": ["A learned potential took the relaxation's first steps, and DFT finished it. No distortion of lower symmetry was looked for, except any that an order of spins or orbitals brings, so the crystal may be unstable against one.", "The hull is built from a list of measured and predicted phases of these elements, in the same method. Most of those were relaxed by a learned potential and then loosely by DFT, which in a few left the potential's cell as it was.", "In our tests the cohesive energies of 22 transition metals missed by 0.4 eV per atom on average, and a compound carries its elements' errors in proportion.", "A label such as Ba1 counts that element's sites, in the structure's order.", "The formation energy is relative to bcc Ba, hcp Mg, fcc Ir and O₂ molecules.", "Our list of phases has no other structure of this formula, so none was compared.", "Without a U, r²SCAN can turn an insulating oxide or halide with moments into a metal.", "The magnetic orders were compared without spin–orbit coupling, which is strong on Ir, and can change which is lowest.", "r²SCAN can give a metal moments that are too large, or that the real one lacks, and can choose the wrong order."], "caution": "Some of these results are doubtful; see the notes after them.", "values": {"formation_energy_eV_per_atom": -2.145, "energy_above_hull_meV_per_atom": 6, "cohesive_energy_eV_per_atom": 5.32, "band_gap_eV": 0.0, "states_at_fermi_level_per_eV_per_atom": 0.18, "unenhanced_sommerfeld_coefficient_mJ_per_K2_per_mol_of_atoms": 0.43, "density_g_per_cm3": 7.86, "volume_Å3_per_atom": 13.58, "magnetic_order": "antiferromagnetic", "kind_of_order_is_decided_in_this_method": true, "net_moment_μB_per_formula_unit": 0.0, "formation_energy_with_spin_orbit_eV_per_atom": -2.158, "band_gap_with_spin_orbit_eV": 0.0, "states_at_fermi_level_with_spin_orbit_per_eV_per_atom": 0.33, "dimensions_of_bonding": 3, "is_polar": false, "nearest_neighbours_Å": {"Ir–O": 1.94, "Mg–O": 2.09, "Ba–O": 2.87}, "neighbours": {"Ba1": "12 O (6 at 2.88 and 6 at 2.93 Å) [BaO₁₂ anticuboctahedron]", "Ba2": "12 O (3 at 2.87, 6 at 2.88 and 3 at 2.93 Å) [BaO₁₂ cuboctahedron]", "Mg": "6 O at 2.09 Å [MgO₆ octahedron]", "Ir": "6 O (3 at 1.94 and 3 at 2.02 Å) [IrO₆ octahedron, angles 84 to 92°]", "O1": "2 Ir at 2.02 Å (78° apart) and 4 Ba (2 at 2.88 and 2 at 2.93 Å)", "O2": "1 Ir at 1.94 Å, 1 Mg at 2.09 Å and 4 Ba (1 at 2.87, 2 at 2.88 and 1 at 2.93 Å)"}, "shortest_distances_of_other_pairs_Å": {"Ir–Ir": 2.55, "Ba–Ir": 3.48, "Ba–Mg": 3.54}, "lowest_mixture_of_other_formulas": [{"formula": "Ba4MgIr3O12", "space_group": "R-3m", "share_of_atoms": 0.667, "formation_energy_eV_per_atom": -2.071, "structure_is_by_analogy": true}, {"formula": "Ba2MgIrO6", "space_group": "Fm-3m", "share_of_atoms": 0.333, "formation_energy_eV_per_atom": -2.313, "structure_is_from": "Alexandria"}], "energy_above_that_mixture_meV_per_atom": 6}, "structure": {"cell": {"a": 5.759, "c": 14.18}, "sites": [["Ba", "2b", 0, 0, 0.25], ["Ba", "4f", "1/3", "2/3", 0.0849], ["Mg", "2a", 0, 0, 0], ["Ir", "4f", "1/3", "2/3", 0.6602], ["O", "6h", 0.5099, 0.0198, 0.25], ["O", "12k", 0.1728, 0.3456, 0.5832]], "relaxed_in": "r²SCAN", "before_relaxation": {"source": "a calculated one from the Materials Project", "space_group": "P6_3/mmc", "cell": {"a": 5.839, "c": 14.467}, "sites": [["Ba", "2b", 0, 0, 0.25], ["Ba", "4f", "1/3", "2/3", 0.0862], ["Mg", "2a", 0, 0, 0], ["Ir", "4f", "1/3", "2/3", 0.6556], ["O", "6h", 0.5158, 0.0316, 0.25], ["O", "12k", 0.1709, 0.3418, 0.5819]]}}, "measured": ["Measurements find no magnetic order (quoted by Bhowal and Dasgupta, arXiv:2108.04158, 2021)."], "notes_on_the_results": {"notes": ["The values with spin–orbit coupling rest on a further run, with no atom moved and the spins started along c. All the others leave it out. In our tests on six compounds, our DFT code and VASP differed by 0.01 eV per atom on average in the coupling's effect on the formation energy. The states vary steeply with energy near the Fermi level, so their average can be far from the density at that level itself.", "The states at the Fermi level are averaged over about 0.1 eV. Its bands overlap so little that this average may be what gives it most of them, so they and the Sommerfeld coefficient are only rough.", "Through its 12 O, Ba1 shares faces with 6 Ba, 2 Mg and 6 Ir, and corners with 12 Ba. Through its 12 O, Ba2 shares faces with 7 Ba, 3 Mg and 4 Ir, and corners with 9 Ba and 3 Ir. Through its 6 O, Mg shares faces with 8 Ba, and corners with 6 Ir. Through its 6 O, Ir shares faces with 7 Ba and 1 Ir, and corners with 3 Ba and 3 Mg.", "The relaxed crystal is itself among the listed phases, one from the Materials Project, and the Materials Project or the COD lists a sample in its space group.", "Any gap is under 0.05 eV, as the valence and conduction bands touch or nearly do. They are at most 0.01 eV apart.", "With spin–orbit coupling it has no gap, as the valence and conduction bands touch. Without it there is none, as they touch.", "By the formula's charges, its Ir has four 5d electrons, and in an octahedron spin–orbit coupling usually leaves such an ion with no moment (J = 0). So the real crystal may well have no moments on Ir, and no order of them. In our tests K₂OsBr₆ and Ba₂YIrO₆ kept their moments even with the coupling, though both are really non-magnetic (Warzanowski et al., doi:10.1103/PhysRevB.108.125120, 2023; and Hammerath et al., arXiv:1707.06027, 2017).", "With the coupling, single spins ended up to 88° from their starting order and axis, so its changes include that.", "With spin–orbit coupling, Ir's spin density can point many ways within each atom, and r²SCAN has no unique form for that. The run with it takes the locally collinear form, which follows the spin's direction at each point. The gap and Ir's spin can depend strongly on that choice, and on the code. The projected form, which is our DFT code's default and takes only the spin along one axis, tends to give narrower gaps, and the multicollinear form wider ones. None is known to be the most accurate. We haven't tested this form's energies or densities of states against another code."]}, "run_times": {"relaxation_and_ground_state": ["The learned potential PET-MAD, first guess at the structure, which DFT may not use (30 atoms): 12 s on 4 vCPUs (AMD EPYC).", "Our DFT code, r²SCAN single point, 3 runs (30 atoms): from 15 s (108 k-points, light settings) to 21 s (32 k-points, spin-polarised) on 4 vCPUs (AMD EPYC), summing to 56 s.", "Our DFT code, r²SCAN single point, 19 runs (spin-polarised): from 11 s (30 atoms, 108 k-points, light settings) to 2.0 min (60 atoms, 200 k-points) on 16 vCPUs (AMD EPYC), summing to 11 min.", "Our DFT code, r²SCAN relaxation, 4 runs (spin-polarised): from 21 s (30 atoms, 147 k-points, 5 steps) to 2.3 min (30 atoms, 147 k-points, 11 steps) on 16 vCPUs (AMD EPYC), summing to 4.3 min.", "Our DFT code, r²SCAN single point with band energies, 3 runs (60 atoms, 200 k-points, spin-polarised): from 1.7 min (bands at 19 k-points) to 3.5 min (bands at 7 k-points) on 16 vCPUs, summing to 8.6 min.", "Our DFT code, r²SCAN single point with band energies (60 atoms, 30 k-points, bands at 13 k-points, with the density of states on a finer mesh, spin-polarised): 7.6 min on 16 vCPUs (Intel Xeon).", "Our DFT code, r²SCAN+SOC single point with band energies (60 atoms, 30 k-points, bands at 13 k-points, with a search for the band edges over many further k-points, with the density of states on a finer mesh): 49 min on 16 vCPUs (Intel Xeon).", "Together these used 22 vCPU-hours."]}}